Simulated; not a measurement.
{"title": "HF breaking the Si–Si back bond of (*Si)₂(*SiH)Si(OH), on Si(100)-(2×1), with one OH and one H on each dimer, and every OH on the same side of the row", "sort": "cleavage of a back bond", "process": "chemical etching, by neutral molecules or atoms in a vacuum, with no ions, light or solvent", "equation": "(*Si)₂(*SiH)Si(OH) + HF(g) → (*Si)(*SiH)SiF(OH) + *SiH", "notation": "A star marks an atom that is bound to the rest of the solid, a dot a dangling bond, and (g) one molecule or atom in the gas.", "surface": "Si(100)-(2×1), with one OH and one H on each dimer, and every OH on the same side of the row.", "molecules": ["HF, hydrogen fluoride"], "series": [{"series": "A molecule breaks one of a surface atom's bonds (the proton's relay: none; the surface: Si(100)-(2×1), with one OH and one H on each dimer, and every OH on the same side of the row; the site: 1; the bond: to *Si (a back bond); the atom's end groups: (OH); the atom's bonds to the solid: 3)", "what_changes": "the etchant", "here": "HF"}, {"series": "A molecule breaks one of a surface atom's bonds (the etchant: HF; the surface: Si(100)-(2×1), with one OH and one H on each dimer, and every OH on the same side of the row; the site: 1; the bond: to *Si (a back bond); the atom's end groups: (OH); the atom's bonds to the solid: 3)", "what_changes": "the proton's relay", "here": "none"}, {"series": "A molecule breaks one of a surface atom's bonds (the etchant: HF; the proton's relay: none; the surface: Si(100)-(2×1), with one OH and one H on each dimer, and every OH on the same side of the row; the site: 1; the atom's end groups: (OH); the atom's bonds to the solid: 3; the kind of bond: one to the solid)", "what_changes": "the bond", "here": "to *Si (a back bond)"}, {"series": "A molecule breaks one of a surface atom's bonds (the etchant: HF; the proton's relay: none; the atom's end groups: (OH); the atom's bonds to the solid: 3; the kind of bond: one to the solid)", "what_changes": "the surface and its site, and where an atom has unlike bonds the one that breaks", "here": "Si(100)-(2×1), with one OH and one H on each dimer, and every OH on the same side of the row; site 1; (*Si)₂(*SiH)Si(OH); bond to *Si (a back bond)"}], "method": {"slab": "The slab was cut from the bulk crystal, with 7 atomic layers and an H-capped back. The lowest 2 layers and their H are held. The best arrangements from annealing with the learned potential PET-MAD-S were at most 0.01 eV lower in DFT. For this record DFT relaxed all but the 32 held atoms of the slab's 84 (Si₅₆H₂₄O₄), in a periodic cell of 10.87 by 10.87 Å at 90° (1.18 nm²) that is 25 Å high.", "dft": "Plane-wave PAW DFT, with a cutoff of 570 eV (around which the plane waves fade out), a 2×2 mesh of k-points shifted from Γ by 0.5 and 0.5 of a step, Gaussian smearing of 0.01 eV and a dipole correction. Each gas is one molecule in a box, at the same cutoff. Structures were converged on r²SCAN+rVV10's own forces, to 0.03 eV/Å unless a doubt says otherwise, by our optimiser, in which a learned potential only chooses the next point. Each energy is then a single point with a search for lower electronic states, magnetic ones included. The values in HSE06-D3(BJ), rev-vdW-DF2, RPBE and ωB97M-V are such single points on r²SCAN+rVV10's structures, and not those methods' own minima or saddles. RPBE has no dispersion term, so can put a state that dispersion binds, as it does a large adsorbed molecule, far too high.", "search": "Paths were searched with the potential PET-MAD (PET-MAD-S 1.6, learned from r²SCAN without spin), with D3(BJ) added. From 2 choices of reacting atoms it relaxed 168 poses with the bonds half made, tried to climb from 18 of them to saddles, and drove the bonds from 16 other starts, and found 10 paths, repeats included. 4 of the lowest paths were then tried in DFT. The record gives one that runs downhill from the gas if there is one, and otherwise the lowest, preferring those without side reactions. Each saddle has a negative curvature in DFT, and was followed down on both sides. A lower path, or another reaction altogether, may exist. Any barrier between the gas and the path's start wasn't searched for in DFT. Beside those counts, a second search from 35 new starts, with another learned potential, offered DFT two further paths. The path that is given came from it. The lowest product was also sought by a second search, from new starts.", "clusters": "A value “on a cluster” is the slab's in ωB97M-V, plus the named method's less ωB97M-V's on H17FOSi9, which is cut from each structure around the reacting atoms, with H on its 13 cut bonds. A gas is its own cluster. Those runs are the DFT code's, all-electron and scalar-relativistic, with the functionals in x2c-TZVPPall with added diffuse functions, and with no counterpoise correction. CCSD(T) is on restricted Hartree–Fock orbitals, with a frozen core and frozen natural orbitals, in x2c-TZVPPall, and MP2 adds the step to x2c-QZVPPall with diffuse functions, without extrapolating. Whatever the cluster leaves out, such as most of a molecule's binding by dispersion, stays the hybrid's. As a test of the cut, the change from r²SCAN+rVV10 to ωB97M-V in the barrier differs by 0.06 eV between cluster and slab, or 3% of that value. The lowest product has a cluster of its own, around its reacting atoms and any other changed bonds, which is cut from the surface before the step too. No test of that cut is given.", "zero_point_terms": "They are harmonic, from the vibrations of 12 atoms at and around the reacting bonds, with all the others held.", "warnings": "The optimiser's points go through the program's interface for dynamics, which can warn of a trajectory's energy whenever the search jumps to an unrelated structure. A real change of electronic state at a given structure shows against its single point, and is then listed as a doubt."}, "known_errors": ["Where 17 saddles from the same search were set against experiments, mostly for small molecules on silicon and metals, r²SCAN+rVV10's energy from the gas was off by 0.38 eV on average (70% of their mean size), and too low in 16. Against seven measured activation energies of eliminations from silanes, halodisilanes and germanes in the gas, r²SCAN+rVV10 with zero-point terms was off by 0.18 eV on average (8%), and missed our mark on the changes between like reactions (0.28 eV off, or about 100% of their mean size). On those molecules ωB97M-V (7%) and CCSD(T) (5%) met our marks. The highest step of one atom's removal didn't predict the measured activation energies of eight whole etches of Si and SiO₂, and missed our mark. Three of those, all by halogens or their atoms, had a stage for which no path to a stable product was found, and the other five were off by 0.8 eV on average (about 80%).", "In a random 44 steps with a whole barrier, a harder search from another seed moved that by a mean 0.04 eV (3%), and lowered no highest saddle by over 0.05 eV, but in two it found only a barrier 0.3 or 0.5 eV (5 or 48%) higher. Of eight with a partial or stray path, it lowered one by 1.05 eV (75% of those barriers' mean). Of 11 with no barrier, it gave a saddle in one. ", "Energies are electronic ones, extrapolated to no smearing, with no zero-point, thermal or entropy terms and no spin–orbit coupling. They hold for this slab and coverage, and the slab's size wasn't varied for this case."], "reacting_bonds": {"mechanism_searched": "The reacting Si atom gains F, and the Si atom from which it parts gains H.", "site_and_mechanism": "directly", "bonds_to_form": ["Si49–F85", "Si41–H86"], "bonds_to_break": ["F85–H86", "Si49–Si41"]}, "outcome": "One saddle was found on the path.", "values": [{"quantity": "barrier"}, {"quantity": "saddle's energy from the gas"}, {"quantity": "reverse barrier"}, {"quantity": "adsorption energy", "definition": "The energy of the path's start less that of the reactants apart. It's negative where the gas binds, before it reacts. Only places near the reacting sites were searched.", "eV": {"r²SCAN+rVV10": -0.73, "CCSD(T) on a cluster": -0.63, "HSE06-D3(BJ)": -0.68, "rev-vdW-DF2": -0.69, "RPBE": -0.38, "ωB97M-V": -0.67}, "agreement": "The slab's 4 methods with dispersion agree on the sign, and span 0.06 eV, or 8% of r²SCAN+rVV10's value. RPBE, without dispersion, has the same sign as r²SCAN+rVV10.", "zero_point_term_to_add_eV": {"r²SCAN+rVV10": 0.09}}, {"quantity": "reaction energy", "definition": "The energy of the path's end less that of the reactants apart. It's negative where the step releases energy. The product is the minimum in which this path ends, and may not be the lowest.", "eV": {"r²SCAN+rVV10": -0.9, "CCSD(T) on a cluster": -0.82, "HSE06-D3(BJ)": -0.67, "rev-vdW-DF2": -0.77, "RPBE": -0.3, "ωB97M-V": -0.93}, "agreement": "The slab's 4 methods with dispersion agree on the sign, and span 0.26 eV, or 29% of r²SCAN+rVV10's value. RPBE, without dispersion, has the same sign as r²SCAN+rVV10.", "zero_point_term_to_add_eV": {"r²SCAN+rVV10": 0.02}}, {"quantity": "reaction energy to the lowest product found", "definition": "The same equation's energy, to the lowest product of a separate search over sites and conformers, which a learned potential proposed and DFT relaxed. No path to that product was calculated. This case's series take this value. Its route or site: directly. In it Si41 is bonded to H86, Si37, Si34 and Si50; Si49 is bonded to F85, O73, Si52 and Si48; F85 is bonded to Si49; H86 is bonded to Si41.", "eV": {"r²SCAN+rVV10": -0.99, "CCSD(T) on a cluster": -0.9, "HSE06-D3(BJ)": -0.75, "rev-vdW-DF2": -0.86, "RPBE": -0.37, "ωB97M-V": -1.01}, "agreement": "The slab's 4 methods with dispersion agree on the sign, and span 0.26 eV, or 26% of r²SCAN+rVV10's value. RPBE, without dispersion, has the same sign as r²SCAN+rVV10."}], "states": {"about": "All of these are r²SCAN+rVV10's, unless a key names another method. An atom's number is its place in the cell, and a bonded neighbour is any atom within about 1.3 times the sum of the covalent radii, which at a saddle can be a mere contact. Energies count from the surface before the step, with any arriving gas far away. An imaginary wavenumber is from DFT's curvature along a direction that the optimiser's model gave, so its size is a lower limit. Stiff vibrations are the harmonic ones above 1300 cm⁻¹, of the atoms around the reacting bonds alone. Bader's charges are left out where their basins were doubtful, and on a slab with covalent bonds between like atoms, where their signs can mislead. Löwdin's are on another scale, and are too positive by the electrons that their orbitals miss, as their mean shows. A slab's gap and edges are those of the whole thin slab at its k-points, surface states and underside included, so they aren't the material's own. Those points omit Γ, so they can overstate even the slab's gap, and serve only to compare states. Where a molecule has no bound empty level, its LUMO is a state of its box. The dipole is the whole cell's, and is positive where its positive end is on top.", "in_order": [{"state": "the surface before the step", "is": "a minimum", "lengths_Å": {"Si49–Si41": 2.36}, "stiff_vibrations_per_cm": [2147, 3814], "bonded_neighbours_Å": {"Si41": "Si37 2.35, Si50 2.35, Si49 2.36, Si34 2.37", "Si49": "O73 1.67, Si48 2.35, Si41 2.36, Si52 2.42"}, "loewdin_charges_e": {"Si41": -0.06, "Si49": 0.62, "mean of all atoms": 0.04}, "gap_eV": {"r²SCAN+rVV10": 1.54, "HSE06-D3(BJ)": 1.99}, "band_edges_from_the_vacuum_eV": {"r²SCAN+rVV10": {"highest_filled": -4.92, "lowest_empty": -3.38}, "HSE06-D3(BJ)": {"highest_filled": -5.22, "lowest_empty": -3.23}}, "dipole_e_Å": 0.22}, {"state": "the arriving gas", "is": "a molecule of HF", "lengths_Å": {"F85–H86": 0.92}, "stiff_vibrations_per_cm": [4095], "bonded_neighbours_Å": {"F85": "H86 0.92", "H86": "F85 0.92"}, "loewdin_charges_e": {"F85": -0.46, "H86": 0.53, "mean of all atoms": 0.04}, "homo_lumo_gap_eV": {"r²SCAN+rVV10": 9.73, "HSE06-D3(BJ)": 10.74}}, {"state": "the path's start", "is": "a minimum", "energy_eV": -0.73, "lengths_Å": {"Si49–F85": 3.58, "Si41–H86": 3.34, "F85–H86": 0.97, "Si49–Si41": 2.37}, "stiff_vibrations_per_cm": [2154, 3061, 3597], "bonded_neighbours_Å": {"Si41": "Si50 2.36, Si37 2.36, Si49 2.37, Si34 2.38", "Si49": "O73 1.65, Si48 2.36, Si41 2.37, Si52 2.42", "F85": "H86 0.97", "H86": "F85 0.97"}, "loewdin_charges_e": {"Si41": -0.05, "Si49": 0.64, "F85": -0.48, "H86": 0.46, "mean of all atoms": 0.04}, "gap_eV": {"r²SCAN+rVV10": 1.54, "HSE06-D3(BJ)": 1.98}, "dipole_e_Å": 0.08}, {"state": "the saddle", "is": "a saddle", "energy_eV": 1.08, "lengths_Å": {"Si49–F85": 2.56, "Si41–H86": 1.63, "F85–H86": 1.62, "Si49–Si41": 2.76}, "angles_deg": {"H86–F85–Si49": 41, "Si41–Si49–F85": 72, "F85–H86–Si41": 149, "Si49–Si41–H86": 36}, "imaginary_wavenumber_per_cm": 366, "stiff_vibrations_per_cm": [1572, 2164, 3489], "bonded_neighbours_Å": {"Si41": "H86 1.63, Si37 2.36, Si50 2.36, Si34 2.37, Si49 2.76", "Si49": "O73 1.64, H86 1.72, Si48 2.33, Si52 2.41, Si41 2.76", "F85": "none", "H86": "Si41 1.63, Si49 1.72"}, "loewdin_charges_e": {"Si41": 0.12, "Si49": 0.83, "F85": -0.63, "H86": 0.09, "mean of all atoms": 0.04}, "gap_eV": {"r²SCAN+rVV10": 1.56, "HSE06-D3(BJ)": 2.01}, "dipole_e_Å": -0.03}, {"state": "the path's end", "is": "a minimum", "energy_eV": -0.9, "lengths_Å": {"Si49–F85": 1.61, "Si41–H86": 1.49, "F85–H86": 2.26, "Si49–Si41": 3.56}, "stiff_vibrations_per_cm": [2126, 2156, 3816], "bonded_neighbours_Å": {"Si41": "H86 1.49, Si37 2.34, Si34 2.34, Si50 2.35", "Si49": "F85 1.61, O73 1.68, Si52 2.39, Si48 2.41", "F85": "Si49 1.61", "H86": "Si41 1.49"}, "loewdin_charges_e": {"Si41": 0.13, "Si49": 1.12, "F85": -0.47, "H86": -0.09, "mean of all atoms": 0.04}, "gap_eV": {"r²SCAN+rVV10": 1.67, "HSE06-D3(BJ)": 2.12}, "dipole_e_Å": 0.17}]}, "structures": {"about": "Positions in Å of the reacting groups and the atoms that hold them, with the vacuum along +z. The minima and saddles are r²SCAN+rVV10's. The slab is periodic in its plane, so two bonded atoms may be printed a cell apart.", "the saddle": "Si34 2.72 8.20 12.46; Si37 5.42 5.40 12.26; Si41 4.23 6.84 13.69; Si48 1.40 3.95 13.66; Si49 3.11 4.72 15.05; Si50 6.00 7.70 14.99; Si52 4.98 3.20 14.95; O73 2.75 4.99 16.62; F85 1.48 6.70 15.18; H86 2.95 6.37 14.59", "the path's end": "Si34 2.72 8.21 12.39; Si37 5.44 5.43 12.23; Si41 4.18 6.84 13.60; Si48 1.40 3.92 13.90; Si49 3.03 4.18 15.66; Si50 5.91 7.67 14.97; Si52 5.04 3.06 15.01; O73 2.41 3.16 16.84; F85 3.23 5.54 16.49; H86 3.23 5.90 14.26"}, "run_times": ["search for the step's paths with the learned potential PET-MAD and D3(BJ) (86 atoms): 2,121 s on 16 vCPUs (AMD EPYC).", "starts for a second search with the learned potential PET-MAD and D3(BJ) (86 atoms): 200 s on 8 vCPUs (Intel Xeon).", "searches for saddles and their ends with a learned potential, and not DFT (86 atoms): 16 s on one shared H100.", "single points on a second search's paths with the learned potential PET-MAD and D3(BJ) (86 atoms): 62 s on 4 vCPUs (Intel Xeon).", "r²SCAN+rVV10 relaxation, with the learned potential PET-MAD choosing the steps, 9 runs (84 to 86 atoms): 38 to 169 s each on 16 vCPUs (AMD EPYC, Intel Xeon).", "r²SCAN+rVV10 single point, with a search for lower electronic states, 12 runs (84 to 86 atoms): 61 to 113 s each on 16 vCPUs (AMD EPYC, Intel Xeon).", "r²SCAN+rVV10 relaxation of a molecule in the DFT code, with the learned potential PET-MAD choosing the steps (2 atoms): 11 s on 8 vCPUs (AMD EPYC).", "r²SCAN+rVV10 single point of a molecule in the DFT code, with a search for lower electronic states (2 atoms): 17 s on 8 vCPUs (AMD EPYC).", "r²SCAN+rVV10 search for saddles and their ends in the DFT code, with the learned potential PET-MAD choosing the steps (86 atoms): 687 s on 16 vCPUs (AMD EPYC).", "search for the lowest product with the learned potential PET-MAD and D3(BJ) (86 atoms): 284 s on 16 vCPUs (AMD EPYC).", "first guesses at the step's saddles with the learned potential PET-MAD and D3(BJ) (86 atoms): 248 s on 16 vCPUs (AMD EPYC).", "relaxations with a learned potential, and not DFT (86 atoms): 19 s on one shared H100.", "checks of the proposed structures with the learned potential PET-MAD and D3(BJ) (86 atoms): 14 s on 8 vCPUs (AMD EPYC).", "rev-vdW-DF2 single point, with a search for lower electronic states, 2 runs (84 to 86 atoms): 49 to 55 s each on 16 vCPUs (AMD EPYC, Intel Xeon).", "RPBE single point, with a search for lower electronic states, 2 runs (84 to 86 atoms): 38 to 50 s each on 16 vCPUs (AMD EPYC).", "HSE06-D3(BJ) single point, with a search for lower electronic states, 2 runs (84 to 86 atoms): 14 to 21 s each on one H200.", "ωB97M-V single point, with a search for lower electronic states, 2 runs (84 to 86 atoms): 36 to 43 s each on one H200.", "rev-vdW-DF2 single point of a molecule in the DFT code, with a search for lower electronic states (2 atoms): 9 s on 8 vCPUs (AMD EPYC).", "RPBE single point of a molecule in the DFT code, with a search for lower electronic states (2 atoms): 6 s on 8 vCPUs (AMD EPYC).", "HSE06-D3(BJ) single point of a molecule in the DFT code, with a search for lower electronic states (2 atoms): 12 s on 8 vCPUs (AMD EPYC).", "ωB97M-V single point of a molecule in the DFT code, with a search for lower electronic states (2 atoms): 30 s on 8 vCPUs (AMD EPYC).", "rev-vdW-DF2 single points on 3 structures in the DFT code, with a search for lower electronic states (86 atoms): 144 s on 16 vCPUs (AMD EPYC).", "RPBE single points on 3 structures in the DFT code, with a search for lower electronic states (86 atoms): 115 s on 16 vCPUs (AMD EPYC).", "HSE06-D3(BJ) single points on 3 structures in the DFT code, with a search for lower electronic states (86 atoms): 46 s on one H200.", "ωB97M-V single points on 3 structures in the DFT code, with a search for lower electronic states (86 atoms): 95 s on one H200.", "r²SCAN+rVV10 force constants by finite differences in the DFT code, 4 runs (84 to 86 atoms): 566 to 714 s each on 16 vCPUs (AMD EPYC, Intel Xeon).", "r²SCAN+rVV10 force constants by finite differences in the DFT code (2 atoms): 25 s on 8 vCPUs (AMD EPYC).", "single points of a molecule or a capped cluster in HSE06-D3(BJ), ωB97M-V, r²SCAN+rVV10, in a triple-zeta basis, in the DFT code, 6 runs (2 to 28 atoms): 3 to 73 s each on 8 vCPUs (AMD EPYC, Intel Xeon).", "CCSD(T) of a molecule or a capped cluster in a triple-zeta basis, with MP2 in a quadruple-zeta one, in the DFT code, 5 runs (26 to 28 atoms): 175 to 263 s each on 32 vCPUs (AMD EPYC, Intel Xeon).", "CCSD(T) of a molecule or a capped cluster in a triple-zeta basis, with MP2 in a quadruple-zeta one, in the DFT code (2 atoms): 4 s on 8 vCPUs (AMD EPYC)."]}